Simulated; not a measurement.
{"material": "amorphous As₂₇Te₄₉Se₂₄", "family": "infrared chalcogenide glasses", "design": {"base": "Te", "second": "Se", "second_percent": 24, "third": "As", "third_percent": 27, "fourth": null, "fourth_percent": 0}, "nominal_atomic_percent": {"As": 27.0, "Se": 24.0, "Te": 49.0}, "method": "One cell of this glass, which learned potentials quenched from the melt and DFT then relaxed. One cell's values scatter about the glass's. The melts were cooled under a load, which was chosen to bring six trial glasses near their measured densities. So fast a quench leaves more disorder than a real glass has, and the composition may really crystallise or unmix. VASP then calculated the cells in r²SCAN+rVV10 at one k-point, without spin. A cell counts as relaxed if no force is over 0.15 eV/Å. A learned potential proposes how the ions follow a strain or a field, and directions in which it slides are pinned. That can leave one cell's modulus a fifth too high. The moduli are Voigt's averages, an upper bound. Neighbours are counted within 0.4 Å of the sum of their covalent radii but not across four-membered rings, and their means are over the atoms. The mean bond length averages each kind of bond's median. The formation energy is from the elements' crystals and molecules, whose runs had their own cutoff and k-meshes, with no correction. The electrons' responses are plain r²SCAN's. The spectrum is of independent electrons on a finer mesh, with the empty bands raised by HSE06's shift. Tauc's line is fitted where α is 100,000 to 400,000 per cm. The index is at 1550 nm, from that spectrum alone. The index leaves out the defects' absorption, below the Tauc gap or under 0.25 eV in r²SCAN. A nearly gapless cell's index can be a fifth from the others'.", "check_against_measurements": {"summary": "Against measurements on chalcogenide films and glasses, this method's mean error, and its root-mean-square error in a change, were: density 3% low and 4% (32 cases, and 1 with no value); Young's modulus 14% low and 20% (32 cases); index 7% high and 11% (18 cases); dielectric constant κ 4% high and 24% (8 cases, and 2 with no value); Tauc gap 22% low and 29% (27 cases). Over amorphous materials of all sorts, they were 1% high and 2% for 50 bond lengths, and 1% high and 13% for 53 coordination numbers. Between like materials the Tauc gap did no better than predicting no change. There were too few cases to judge dielectric constant κ. No formation energy or thermal conductivity was compared.", "properties": {"density": {"bar": "met", "least_change_taken_as_resolved": "10%"}, "Young's modulus": {"bar": "missed, with an error in a change of 20%, against a bar of 13% and 44% for predicting no change", "least_change_taken_as_resolved": "22%"}, "refractive index": {"bar": "missed, with an error in a change of 11%, against a bar of 3.5% and 22% for predicting no change", "least_change_taken_as_resolved": "13%"}, "mean bond length": {"bar": "missed, with an error in a change of 2.7% among films, against a bar of 2% and 22% for predicting no change", "least_change_taken_as_resolved": "4%"}, "mean coordination number": {"bar": "missed, with an error in a change of 13% (15% among films), against a bar of 10% and 69% for predicting no change", "least_change_taken_as_resolved": "17%"}}, "failed": {"Tauc gap, between like materials": "an error in a change of 29%, against a bar of 9% and 24% for predicting no change"}}, "atoms_in_the_cell": {"As": 28, "Se": 25, "Te": 51}, "density_g_per_cm3": 5.124, "youngs_modulus_gpa": 17.502, "mean_coordination": 2.346, "mean_bond_length_angstrom": 2.62, "formation_energy_ev_per_atom": 0.074, "refractive_index": 4.074, "tauc_gap_ev": 0.753, "bulk_modulus_gpa": 14.308, "shear_modulus_gpa": 6.751, "hse06_gap_between_levels_at_gamma_ev": 1.002, "failures": ["It gave no response to a field. Its Born charges missed their sum rule by over 0.1 e an atom, as a stalled run's can, and it is left out."], "structure_from_the_learned_potential": {"cubic_cell_side_angstrom": 14.943, "positions_angstrom": {"As": [[7.282, 4.737, 14.543], [3.177, 2.876, 8.259], [13.764, 3.554, 10.852], [4.137, 7.162, 1.776], [1.505, 7.625, 7.394], [7.715, 4.27, 6.568], [10.159, 11.176, 14.882], [14.819, 1.994, 7.987], [10.682, 14.73, 9.643], [5.461, 3.266, 6.06], [7.099, 13.786, 11.379], [0.005, 6.38, 1.193], [13.207, 12.615, 10.227], [6.232, 12.941, 4.611], [14.281, 12.686, 1.304], [7.925, 11.071, 13.79], [10.385, 7.663, 10.203], [0.676, 6.002, 12.572], [12.182, 9.503, 1.883], [13.275, 12.536, 6.526], [8.914, 5.61, 12.794], [9.748, 2.292, 4.773], [10.885, 9.621, 5.423], [12.108, 14.325, 3.686], [3.68, 12.426, 11.203], [9.277, 7.929, 0.339], [1.48, 5.378, 4.572], [10.698, 13.566, 0.377]], "Se": [[6.808, 10.831, 5.702], [10.896, 1.314, 2.87], [14.483, 13.462, 8.349], [14.63, 4.283, 8.632], [2.203, 11.755, 9.446], [13.365, 5.722, 11.715], [3.071, 6.214, 6.201], [7.562, 14.225, 6.192], [12.587, 10.554, 3.998], [9.282, 8.985, 8.522], [8.3, 0.07, 9.639], [7.449, 6.568, 1.149], [11.468, 14.177, 6.016], [11.118, 12.344, 9.082], [14.829, 7.7, 14.139], [11.354, 14.64, 11.924], [5.196, 1.622, 7.809], [1.598, 7.556, 11.016], [14.266, 10.207, 0.908], [12.981, 3.822, 0.459], [5.337, 13.324, 9.722], [10.677, 6.272, 14.281], [6.151, 1.85, 4.215], [13.984, 12.957, 13.819], [8.255, 8.724, 13.232]], "Te": [[14.392, 0.866, 4.316], [3.84, 13.498, 5.512], [5.129, 13.312, 14.264], [2.501, 3.271, 11.875], [3.826, 10.89, 7.616], [9.309, 13.597, 2.64], [4.808, 10.132, 11.99], [13.417, 3.711, 3.865], [1.819, 1.142, 9.701], [2.742, 10.488, 0.959], [4.797, 4.941, 2.992], [1.767, 9.91, 6.097], [5.502, 3.815, 10.337], [0.246, 13.014, 4.788], [11.784, 9.308, 11.794], [1.729, 7.565, 2.888], [4.018, 0.58, 3.519], [6.739, 0.392, 0.381], [3.772, 5.203, 13.698], [5.348, 8.736, 3.505], [6.211, 1.933, 12.843], [1.728, 2.301, 6.122], [9.111, 12.142, 6.047], [2.455, 9.183, 13.057], [8.876, 2.968, 0.823], [8.032, 4.22, 9.152], [7.01, 9.32, 9.581], [5.455, 7.211, 8.252], [6.976, 6.767, 6.005], [8.933, 4.333, 3.291], [8.625, 11.606, 11.327], [10.174, 7.379, 4.292], [0.736, 3.75, 0.878], [14.534, 6.886, 5.739], [3.611, 0.834, 13.134], [8.892, 10.813, 2.244], [0.096, 0.729, 1.464], [12.074, 6.807, 8.417], [11.287, 3.495, 9.84], [1.919, 13.241, 1.37], [0.005, 0.339, 13.346], [11.779, 3.476, 6.04], [3.757, 3.147, 1.163], [12.678, 9.287, 7.396], [5.451, 10.776, 1.559], [12.445, 6.898, 2.657], [9.794, 3.19, 12.2], [14.081, 10.071, 10.513], [9.144, 14.884, 13.62], [5.397, 6.286, 11.653], [12.58, 2.099, 13.539]]}}, "structure_relaxed_by_dft": {"cubic_cell_side_angstrom": 15.079, "positions_angstrom": {"As": [[7.346, 4.787, 14.761], [3.312, 2.99, 8.366], [13.527, 3.622, 10.663], [4.377, 7.456, 1.923], [1.31, 7.62, 7.435], [7.988, 4.507, 7.204], [10.062, 11.108, 15.033], [15.009, 1.942, 8.339], [10.776, 14.929, 9.819], [5.741, 3.609, 6.616], [7.199, 13.9, 11.556], [0.451, 6.379, 0.981], [13.325, 12.774, 10.114], [6.177, 13.345, 4.606], [14.544, 12.607, 1.137], [7.896, 10.987, 13.78], [10.215, 7.847, 9.98], [0.425, 6.022, 12.521], [12.391, 9.226, 1.746], [13.369, 12.436, 6.412], [9.104, 5.58, 13.086], [9.929, 2.14, 4.687], [10.883, 9.574, 5.135], [12.266, 14.345, 3.596], [3.78, 12.423, 11.473], [9.323, 8.045, 0.28], [1.417, 5.804, 4.307], [10.764, 13.508, 0.278]], "Se": [[6.487, 11.299, 5.869], [11.146, 1.285, 2.788], [14.624, 13.435, 8.141], [14.707, 4.297, 8.62], [2.064, 12.256, 9.798], [13.267, 5.742, 11.718], [2.885, 6.299, 6.145], [7.716, 14.528, 6.138], [12.63, 10.52, 3.74], [9.362, 9.455, 8.406], [8.416, 0.112, 9.81], [7.576, 6.625, 1.228], [11.54, 14.071, 5.9], [11.18, 12.606, 9.046], [14.765, 7.654, 14.174], [11.478, 14.559, 12.085], [5.395, 1.78, 8.178], [1.381, 7.532, 10.883], [14.297, 10.24, 0.599], [13.378, 3.459, 0.408], [5.369, 13.406, 9.971], [10.797, 6.344, 14.604], [6.376, 2.341, 4.637], [14.417, 12.816, 13.794], [8.276, 8.632, 13.235]], "Te": [[14.402, 0.786, 4.624], [3.866, 14.075, 5.586], [5.317, 13.334, 14.307], [2.302, 3.063, 12.243], [3.466, 11.394, 7.76], [9.492, 13.651, 2.61], [4.675, 9.919, 11.678], [13.715, 3.619, 4.182], [2.051, 1.316, 10.014], [3.077, 10.403, 0.54], [4.936, 5.286, 3.248], [1.513, 10.045, 6.37], [5.233, 3.815, 10.795], [0.181, 12.922, 4.664], [11.706, 9.32, 11.692], [1.857, 7.947, 2.68], [4.13, 1.292, 3.95], [6.935, 0.249, 0.48], [3.333, 5.45, 14.332], [5.413, 9.114, 3.732], [6.268, 1.879, 13.158], [1.737, 1.992, 6.416], [9.005, 12.294, 5.897], [2.294, 9.093, 12.846], [8.855, 2.922, 0.959], [7.59, 5.104, 9.71], [7.048, 9.616, 9.467], [5.471, 7.9, 7.709], [7.291, 6.84, 6.013], [9.244, 4.332, 3.345], [8.778, 11.741, 11.444], [10.635, 7.223, 4.046], [0.705, 3.196, 1.161], [14.586, 7.252, 5.481], [3.745, 0.68, 13.549], [8.863, 10.933, 2.338], [0.746, 0.597, 2.198], [11.928, 6.84, 8.285], [10.954, 3.784, 9.911], [2.095, 12.832, 1.495], [0.213, 0.064, 13.238], [11.901, 3.185, 6.163], [4.233, 3.573, 1.11], [12.543, 9.319, 7.243], [5.756, 10.897, 1.573], [13.206, 6.737, 2.492], [10.055, 3.215, 12.486], [13.973, 10.183, 10.449], [9.292, 14.995, 13.772], [5.292, 6.128, 12.425], [13.027, 1.664, 13.548]]}}, "run_times": ["melt and quench on a learned NEP in LAMMPS, and an anneal on PET-MAD-S 1.6, 6 runs (96 to 104 atoms): 945 to 1,621 s each on 4 vCPUs (AMD EPYC).", "r²SCAN+rVV10 relaxation in VASP, 6 runs (96 to 104 atoms): 934 to 2,341 s each on 16 vCPUs (AMD EPYC, Intel Xeon).", "r²SCAN response to a field in VASP, with no result, 2 runs: 112 to 142 s each on 16 vCPUs (AMD EPYC, Intel Xeon).", "r²SCAN+rVV10 elastic constants in VASP, 5 runs (96 to 104 atoms): 897 to 1,914 s each on 16 vCPUs (AMD EPYC, Intel Xeon).", "HSE06 levels in VASP, 4 runs (96 to 104 atoms): 181 to 310 s each on 16 vCPUs (AMD EPYC).", "r²SCAN optical spectrum in VASP, 4 runs (96 to 104 atoms): 344 to 1,093 s each on 16 vCPUs (AMD EPYC, Intel Xeon).", "r²SCAN response to a field in VASP, 2 runs (96 to 104 atoms): 5,942 to 6,914 s each on 16 vCPUs (AMD EPYC, Intel Xeon).", "r²SCAN+rVV10 elastic constants in VASP, with no result: 1,564 s on 16 vCPUs (AMD EPYC)."]}